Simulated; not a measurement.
{"material": "amorphous Zn₄₉Ge₂₂Hf₁₇Sn₁₂ oxide", "nominal_atomic_percent": {"Ge": 8.76, "Hf": 6.77, "O": 60.16, "Sn": 4.78, "Zn": 19.52}, "how_its_cells_were_made": "The learned potential PET-MAD-S 1.6 cooled 6 melts of about 102 atoms (starting temperature 3100 to 3700 K) at 68 to 81 K/ps, with its pressure corrected to DFT's, to 45% of their starting temperature, and then to 300 K in a few ps. VASP, in r²SCAN+rVV10 without spin, then relaxed each glass's atoms and volume at 0 K. Springs kept the hot anions from pairing. So fast a quench leaves more disorder than a real glass has, and the composition may really crystallise or unmix.", "cell": "Number 6 of 6. One cell's values scatter about the glass's.", "atoms_in_the_cell": {"Ge": 9, "Hf": 7, "O": 62, "Sn": 5, "Zn": 20}, "structure": {"method": "A learned potential's quench, last relaxed in r²SCAN+rVV10 by our DFT code.", "cubic_cell_side_angstrom": 10.995, "positions_angstrom": {"Ge": [[2.74, 6.12, 4.99], [0.44, 4.35, 8.25], [5.73, 10.48, 2.21], [5.77, 2.18, 7.85], [2.47, 0.23, 5.66], [5.24, 5.0, 3.99], [7.88, 10.23, 4.05], [4.83, 4.79, 1.02], [2.4, 8.14, 9.79]], "Hf": [[0.27, 6.41, 2.78], [9.57, 1.91, 4.31], [1.32, 1.59, 10.43], [0.07, 9.28, 4.1], [10.04, 3.63, 1.61], [4.28, 10.36, 9.93], [9.44, 6.71, 9.02]], "O": [[8.01, 1.25, 10.37], [5.36, 1.07, 2.96], [6.38, 3.66, 3.76], [7.5, 10.3, 7.29], [10.39, 0.17, 3.52], [10.06, 3.08, 8.14], [10.38, 2.58, 10.92], [2.29, 6.91, 6.51], [6.97, 5.0, 6.23], [7.48, 2.64, 7.99], [2.3, 1.2, 7.09], [1.68, 9.85, 2.79], [2.51, 6.47, 9.42], [5.64, 0.68, 8.82], [0.49, 4.92, 1.37], [0.23, 0.53, 9.07], [7.91, 0.86, 4.76], [1.51, 5.14, 4.16], [6.39, 6.34, 3.91], [5.48, 6.34, 8.94], [6.34, 9.7, 4.63], [3.47, 4.67, 10.97], [1.59, 4.14, 6.89], [10.95, 2.01, 5.73], [0.02, 5.49, 9.57], [4.62, 3.43, 8.27], [0.73, 8.51, 10.19], [5.48, 3.14, 0.85], [1.54, 3.26, 9.28], [8.39, 7.08, 10.64], [10.26, 5.5, 7.16], [3.41, 7.4, 4.01], [7.54, 10.32, 2.3], [8.24, 4.0, 0.51], [1.73, 7.15, 1.58], [4.95, 8.97, 2.47], [10.35, 8.24, 7.74], [2.34, 1.38, 4.29], [8.99, 3.75, 5.09], [3.87, 10.19, 5.82], [0.32, 0.18, 0.83], [4.14, 5.04, 5.37], [4.14, 4.9, 2.63], [5.22, 7.93, 6.29], [8.65, 2.38, 2.55], [3.34, 8.91, 0.1], [10.45, 8.25, 2.38], [0.16, 2.67, 3.06], [8.32, 4.92, 8.88], [3.14, 9.17, 8.54], [2.3, 1.84, 1.31], [9.09, 9.24, 4.85], [9.08, 9.82, 9.95], [6.03, 6.05, 0.8], [5.11, 0.09, 0.66], [9.26, 5.44, 2.63], [5.45, 1.54, 6.27], [6.08, 9.24, 9.82], [3.06, 0.88, 9.89], [0.22, 7.35, 4.64], [7.98, 7.32, 7.65], [1.14, 10.06, 5.65]], "Sn": [[1.2, 0.86, 2.66], [6.23, 6.55, 7.17], [7.42, 10.6, 9.23], [8.67, 3.07, 9.77], [8.64, 4.19, 6.98]], "Zn": [[2.87, 2.88, 7.74], [4.02, 5.16, 9.19], [10.79, 9.69, 8.94], [8.0, 5.9, 1.09], [5.32, 8.04, 4.23], [6.13, 1.88, 4.54], [8.71, 8.89, 6.75], [1.71, 5.62, 0.08], [3.12, 8.37, 2.21], [4.2, 1.77, 1.35], [1.23, 3.35, 5.0], [6.42, 7.39, 10.32], [7.96, 5.09, 4.1], [6.99, 2.77, 1.85], [9.54, 0.3, 0.18], [0.36, 7.04, 6.53], [3.36, 8.51, 6.69], [0.31, 1.34, 7.4], [0.62, 9.08, 1.06], [5.75, 10.47, 6.32]]}}, "density": {"method": "The volume that VASP's r²SCAN+rVV10 gave after the learned potential's quench.", "known_error": "It was 4% from the measured density (root mean square) in 45 oxide glasses and dense films.", "g_per_cm3": 5.99}, "thermal_conductivity": {"method": "Calculated by the harmonic theory of Allen and Feldman, in r²SCAN+rVV10 without spin, by our plane-wave PAW DFT code. That relaxed the cell's atoms again at its volume, to 0.003 eV/Å, and found its force constants by perturbation theory, at 500 eV and Γ. They were interpolated to 4×4×4 wavevectors, with the long-ranged forces of the Born charges. A mode's diffusivity sums its couplings to the others by the heat flux, and we gave that sum's delta function a Gaussian's standard deviation of 1 meV, which is four spacings of the lower half of the modes. The modes have Bose–Einstein statistics, and the structure is frozen at every temperature. Anharmonicity, the long free paths of sound waves, any electrons' heat and a film's interfaces are left out.", "known_error": "It usually reads low, and it failed its check on films. For about 55 bulk oxide glasses at room temperature, it gave a median 0.8 of the measured value, and 0.65 to 1.1 for eight in ten. About a quarter of those were measured as diffusivities, which we multiplied by our own heat capacities. For 19 oxide and nitride films the median was 0.8 too, but that range was 0.5 to 1.6, and it predicted the changes between one laboratory's films no better than assuming none. In–Zn and In–Ga–Zn oxides read 0.45 to 0.75, and no oxide of Hf or Zr could be checked. Other temperatures are nearly unchecked, and the cold values can be much lower still, as Si₃N₄'s was at 100 K.", "at_300_k_w_per_m_k": 0.657, "along_x_y_and_z_at_300_k_w_per_m_k": [0.665, 0.633, 0.674], "by_temperature_w_per_m_k": {"100 K": 0.376, "150 K": 0.488, "200 K": 0.565, "250 K": 0.619, "300 K": 0.657, "400 K": 0.705, "500 K": 0.732, "600 K": 0.748}}, "dielectric_response": {"method": "Perturbation theory in r²SCAN+rVV10 by our DFT code, on a shifted 2×2×2 mesh, with the ions' part from the harmonic modes at Γ. One soft mode can dominate that part in a cell.", "known_error": "These weren't themselves checked against measurements. In 356 oxide cells both constants were a median 2% above those of a method in VASP, whose static constant erred by about 25% against measured oxides. That one was 1.6 to 1.8 times too high for five of nine films with much La or Zr, and only 0.4 to 0.6 of the four highest measured constants, those of Nb₂O₅, SrTa₂O₆, LaLuO₃ and a bismuth borate.", "electronic_dielectric_constant": 3.71, "static_dielectric_constant": 13.7, "mean_born_charges_e": {"Ge": 3.31, "Hf": 4.72, "O": -2.02, "Sn": 3.76, "Zn": 2.18}}, "run_times": ["r²SCAN+rVV10 relaxation, perturbation theory with a field and Allen–Feldman sums in our DFT code (103 atoms): 818 s on 16 vCPUs (AMD EPYC)."]}